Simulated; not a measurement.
{"formula": "Na5Nd4Ge4O16F", "space_group": "I-4", "property": "Pockels effect", "method": {"name": "r²SCAN perturbation theory for χ⁽²⁾, the Raman tensors, the Born charges and the vibrations at Γ, in a clamped cell at 0 K and at low optical frequency", "program": "Our DFT code, with our own scripts for combining those by Veithen, Gonze and Ghosez's formula", "known_error": "In our tests on ten bulk crystals with gaps over 1.5 eV in r²SCAN, a main entry was typically 16% from the measured one and 0.6 to 1.3 times it, but three or four times off against films of AlN and GaN, and other entries were rougher."}, "notes": ["r is in Voigt's notation, with x, y and z along a, b and c. Symmetry gives the entries that aren't listed, and all change sign in the inverted crystal.", "Each largest value is over all polarisations of the light and directions of the field. The field's sense, which isn't given, is the one that makes r positive, and its parts' signs follow that.", "A field E changes the refractive index n by −n³rE/2.", "The tests that give the known error had no compound of Nd.", "The remaining notes are on the crystal's structure and ground state.", "Nd is calculated as trivalent, with its 4f electrons held in the core, so their moment and levels are left out. Its PAW file is pslibrary's, regenerated with an added f projector that was set by agreement with VASP.", "The gap in r²SCAN is usually too narrow, but the 4f levels that are left out, above all Pr's and Tb's, can really lie inside a wide gap, and make the real one narrower still."], "structure": {"cell": {"a": 12.043, "c": 5.692}, "sites": [["Na", "2a", 0, 0, 0], ["Na", "8g", 0.0873, 0.3953, 0.4749], ["Nd", "8g", 0.1156, 0.8182, 0.4741], ["Ge", "8g", 0.1026, 0.2479, 0.9894], ["O", "8g", 0.0345, 0.2167, 0.7249], ["O", "8g", 0.0463, 0.1731, 0.2234], ["O", "8g", 0.1071, 0.3912, 0.0412], ["O", "8g", 0.2044, 0.7603, 0.078], ["F", "2b", 0, 0, 0.5]], "relaxed_in": "r²SCAN", "starting_structure": "a calculated one from the Materials Project"}, "values": {"largest_r_pm_per_V": 0.68, "largest_n3r_pm_per_V": 3.82, "largest_n3r_over_the_permittivity_along_the_field_pm_per_V": 0.24, "of_the_largest_r": {"light_polarised": "at θ = 90° from z and φ = −34° from x", "field": "along c", "electrons_part_pm_per_V": -0.06, "ions_part_pm_per_V": 0.74, "clamped_permittivity_along_the_field": 16.4, "vibrations_that_give_most": [{"frequency_cm-1": 51, "part_pm_per_V": 0.89, "kinetic_energy": "55% on Na, 16% on O, 11% on Nd and 10% on Ge"}, {"frequency_cm-1": 107, "part_pm_per_V": -0.3, "kinetic_energy": "75% on Na and 15% on O"}, {"frequency_cm-1": 389, "part_pm_per_V": 0.25, "kinetic_energy": "85% on O and 14% on Ge"}]}, "of_the_largest_n3r_over_the_permittivity": {"light_polarised": "at θ = 67° from z and φ = −34° from x", "field": "at θ = 44° from z and φ = −98° from x", "refractive_index": 1.78, "r_pm_per_V": 0.59, "electrons_part_pm_per_V": 0.0, "ions_part_pm_per_V": 0.59, "clamped_permittivity_along_the_field": 13.9, "vibrations_that_give_most": [{"frequency_cm-1": 51, "part_pm_per_V": 0.55, "kinetic_energy": "55% on Na, 16% on O, 11% on Nd and 10% on Ge"}]}, "r_pm_per_V": {"r63": 0.63, "r41": 0.26, "r13": -0.25, "r51": 0.23}, "electrons_parts_pm_per_V": {"r63": -0.01, "r41": -0.01, "r13": 0.13, "r51": 0.12}, "ions_parts_pm_per_V": {"r63": 0.65, "r41": 0.27, "r13": -0.38, "r51": 0.11}, "refractive_indices_for_light_polarised": {"across c": 1.776, "along c": 1.803}}, "ground_state": {"method": "r²SCAN", "program": "our DFT code", "energy_above_hull_meV_per_atom": 4, "magnetic_order_without_4f_moments": "none"}, "notes_on_the_results": {"notes": ["The electrons' response keeps r²SCAN's own gap, which is about 4.6 eV on its k-mesh, though a mesh can miss the band edges. The cell is clamped, as above its acoustic resonances, so the part that a piezoelectric strain adds is left out.", "An assumed error of 0.06 eV/Å² in the force constants could change the largest r by about 0.27 pm/V.", "The product n³r is largest for about the same light and field as r.", "An assumed error of 0.06 eV/Å² in the force constants could change the r in the largest n³r over the permittivity by about 0.18 pm/V."]}, "run_times": {"this_property": ["Our DFT code, r²SCAN DFPT Raman tensors and χ⁽²⁾ with their ground state (30 atoms, 3×3×3 k-mesh, 4×4×4 k-mesh for the field's response in a reduced basis): 33 min on 16 vCPUs (Intel Xeon).", "Our DFT code, r²SCAN DFPT Γ-point phonons, permittivity and Born charges with their ground state (30 atoms, 24 k-points, 24-point k-mesh for the field's response in a reduced basis): 31 min on 16 vCPUs (Intel Xeon).", "Together these used 17 vCPU-hours."]}}